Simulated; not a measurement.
{"formula": "CeMgCl6", "space_group": "C2/m", "property": "Bader charges", "method": {"name": "r²SCAN+rVV10, with Bader's analysis of the density", "program": "our DFT code", "known_error": "In our tests on over 100 crystals, our DFT code's and VASP's mean charges of an element differed by 0.01 e in the median, and by about 0.3 e at most, in perchlorates, where our DFT code's match a calculation with all the electrons."}, "notes": ["A Bader charge is not an oxidation state: in a salt it's usually smaller, and in an alloy it also counts how the atoms share the space.", "Our own script averages the atoms' charges, and gives any maximum of the density on a bond between two like atoms of a non-metal or metalloid to those atoms.", "The remaining notes are on the crystal's structure and ground state.", "The gap of a halide in r²SCAN+rVV10 is typically 25 to 35% too narrow, by our tests."], "structure": {"cell": {"a": 6.381, "b": 10.874, "c": 6.374, "beta": 107.08}, "sites": [["Ce", "2a", 0, 0, 0], ["Mg", "2d", 0, 0.5, 0.5], ["Cl", "4i", 0.2516, 0, 0.7431], ["Cl", "8j", 0.2346, 0.3408, 0.7388]], "relaxed_in": "r²SCAN+rVV10", "starting_structure": "a calculated one from the Alexandria database"}, "values": {"mean_charges_e": {"Ce": 2.22, "Mg": 1.74, "Cl": -0.66}, "mean_basin_volumes_Å3": {"Ce": 17.7, "Mg": 5.5, "Cl": 31.3}}, "ground_state": {"method": "r²SCAN+rVV10", "program": "our DFT code", "energy_above_hull_meV_per_atom": 53, "magnetic_order": "none"}, "run_times": {"this_property": ["Our DFT code, r²SCAN+rVV10 single point with Bader charges (8 atoms, 192 k-points): 81 s on 4 vCPUs (Intel Xeon)."]}}